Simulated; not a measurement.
{"formula": "Ti3VGa2N2", "space_group": "P3m1", "property": "magnetic moments under pressure", "method": {"name": "r²SCAN, from cells of slightly less and more volume with the shape and atoms relaxed, at 0 K", "program": "dft", "known_error": "In our tests of r²SCAN on three strongly magnetic metals, the net moment's fall with pressure was within 12% of the measured one in two of them, but three times too small in YFe₂, and in 29 crystals whose d ln m/d ln V was 1 or more, another meta-GGA found no magnetic order in half, and typically differed by a factor of two in the rest."}, "notes": ["The remaining notes are on the crystal's structure and ground state.", "r²SCAN can give a metal moments that are too large, or that the real one lacks, and can choose the wrong order."], "values": {"log_moment_slope_with_log_volume": 3.79, "hydrostatic_bulk_modulus_GPa": 170}, "structure": {"cell": {"a": 2.975, "c": 13.148}, "sites": [["Ti", "1a", 0, 0, 0], ["Ti", "1a", 0, 0, 0.3298], ["Ti", "1b", "1/3", "2/3", 0.5069], ["V", "1b", "1/3", "2/3", 0.8305], ["Ga", "1a", 0, 0, 0.6719], ["Ga", "1b", "1/3", "2/3", 0.165], ["N", "1c", "2/3", "1/3", 0.4181], ["N", "1c", "2/3", "1/3", 0.9136]], "relaxed_in": "r²SCAN", "starting_structure": "a calculated one, made by putting other elements into a structure from the Materials Project or the Crystallography Open Database and relaxing it with the learned potential PET-OMat"}, "ground_state": {"method": "r²SCAN", "program": "dft", "energy_above_hull_meV_per_atom": 24, "magnetic_order": "antiferromagnetic"}, "notes_on_the_results": {"notes": ["With 2% less and more volume (steps of 0.02 in ln V), and the shape and atoms relaxed, in the same magnetic order, the pressure changes by +3.55 and −3.24 GPa, which is a bulk modulus of 170 GPa. Each 1% of volume changes a by 0.34% and c by 0.32%.", "The integral of the spin density's size, which is 0.19 μB per atom, changes by −7.56% when squeezed and by +7.61% when stretched, so d ln m/d ln V is 3.79."]}, "run_times": {"this_property": ["r²SCAN relaxation in a fixed cell, 7 runs (16 atoms, 432 k-points, spin-polarised): from 34 s (1 step) to 96 s (4 steps) on 16 vCPUs (AMD EPYC), summing to 8.2 min."]}}